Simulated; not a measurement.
{"formula": "Ca2NiZn3Ga4", "space_group": "P-4m2", "property": "optical response and colour of a metal", "method": {"name": "r²SCAN", "program": "dft", "known_error": "In our tests on 21 metals, its reflectance near 633 nm missed the measured one by 4 percentage points in the median, but by 19 to 28 in copper, TiN and AuAl₂, and in an earlier test by 38 in VN."}, "notes": ["The spectrum is that of independent particles, without local fields or spin–orbit coupling. The free electrons' damping isn't calculated, but taken as 0.1 eV. The transitions between bands are smeared by 0.1 eV, and their lifetimes, which would smooth peaks and dips, are left out.", "A reflectance is a flat surface's at normal incidence, and the colour is that of its mirror reflection in daylight. They and ε are means over polarisations. The film is free-standing and has that mean ε, and the sunlight is AM1.5G. The sphere is far smaller than the wavelength, and a value for a range is a mean over photon energy. The dip is the lowest clear local minimum from 390 to 750 nm, and its place is only rough.", "The lowest plasmon is taken as the first energy at which ε₁ rises through zero with an ε₂ under 2, or under 5 if that zero is sharp. The strongest peak of energy loss can lie far higher. Over 8 eV ε₁ often grazes zero, so the plasmon can be many eV wide, and another zero could have counted. Its energy hasn't been tested against measurement."], "structure": {"cell": {"a": 4.165, "c": 10.501}, "sites": [["Ca", "2g", 0, 0.5, 0.2412], ["Ni", "1a", 0, 0, 0], ["Zn", "1b", 0.5, 0.5, 0], ["Zn", "2g", 0, 0.5, 0.642], ["Ga", "1c", 0.5, 0.5, 0.5], ["Ga", "1d", 0, 0, 0.5], ["Ga", "2g", 0, 0.5, 0.8782]], "relaxed_in": "r²SCAN", "starting_structure": "a calculated one from the Alexandria database"}, "values": {"unscreened_plasma_energy_of_free_electrons_eV": 5.83, "least_unscreened_plasma_energy_over_polarisations_eV": 4.59, "polarisation_of_plasmon_and_onset": "across c", "lowest_plasmon_eV": 13.29, "interband_onset_eV": null, "reflectance_percent": {"450 nm": 53, "550 nm": 58, "633 nm": 68, "650 nm": 68}, "permittivity_at_633_nm": {"ε1": -13, "ε2": 16}, "dip_in_reflectance": {"wavelength_nm": 480, "reflectance_percent": 52}, "interband_ε2": {"0.5 eV": 75, "0.75 eV": 39, "1 eV": 22, "1.25 eV": 17, "1.5 eV": 20, "2 eV": 14, "3 eV": 12, "5 eV": 6.5}, "plasmonic_quality_−ε1/ε2_at_633_nm": 0.83, "colour_CIELAB": {"L*": 81, "a*": 7, "b*": 6, "C*": 9}, "sunlight_absorbed_by_an_opaque_piece_percent": 33, "daylight_through_a_10_nm_film_percent": 32, "width_of_hyperbolic_range_eV": 0.0, "absorption_of_a_small_sphere_in_water_um2_per_um3": {"400 to 700 nm": 19, "700 to 1350 nm": 5.1}, "mean_interband_ε2_from_800_to_2500_nm": 31}, "ground_state": {"method": "r²SCAN", "program": "dft", "energy_above_hull_meV_per_atom": 69, "magnetic_order": "none"}, "notes_on_the_results": {"notes": ["The free electrons' plasma energy is 5.83 eV (6.4 across c and 4.6 along c). The plasmon is given for light polarised across c, where the crystal conducts best. With the transitions between bands, the lowest plasmon lies at 13.29 eV, where that polarisation's ε₁ rises through zero and ε₂, with the free electrons' part, is 0.41.", "Up to 8 eV, the mean ε₂ of the transitions between bands has local peaks of 25 at 1.7 eV and 14 at 2.8 eV. For light polarised across c, the ε₂ of the transitions between bands is already over 1 at 0.3 eV, the lowest energy that is looked at, so no onset is given. A clear window, in which it stays under 1 just above the plasmon, is looked for only where the plasmon lies under 5 eV.", "At 633 nm, by axis, ε is −17 + 17i across c and −5.2 + 13i along c. Depending on the polarisation, it reflects 74% across c and 56% along c, a contrast of 17 points by the unrounded values.", "The absorption of a small sphere of it in water has no strong, clear peak between 0.5 and 5 eV, but rises to 83 μm² per μm³ by 5 eV. The sphere's plasmon needs ε₁ near −3.5 and a small ε₂.", "From 2.41 eV to 2.82 eV, ε₁ is negative for one polarisation and positive for another, and that is the widest of several such stretches. But to count as hyperbolic it has to be larger in size than ε₂ in both, and no such range is 0.05 eV wide. Within that stretch it comes nearest at 2.64 eV, where ε is −5.2 + 13i across c and 2.7 + 13i along c."]}, "run_times": {"this_property": ["r²SCAN single point with independent-particle optics (10 atoms, 324 k-points, 162-point k-mesh for the optics, 135 bands, k·p interpolation between the k-points): 2.4 min on 4 vCPUs (Intel Xeon)."]}}